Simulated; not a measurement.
{"formula": "Ho3CuGeS7", "space_group": "P6_3", "property": "Bader charges", "method": {"name": "r²SCAN, with Bader's analysis of the density", "program": "our DFT code", "known_error": "In our tests on ten compounds of lanthanides with 4f in the core, our DFT code's charge on the lanthanide was 0.03 to 0.08 e higher than VASP's, and no other element's differed by more."}, "notes": ["Sites are numbered by element in the order of the structure's list, and are given only where an element's atoms differ by 0.05 e or more.", "A Bader charge is not an oxidation state: in a salt it's usually smaller, and in an alloy it also counts how the atoms share the space.", "Our own script averages the atoms' charges, and gives any maximum of the density on a bond between two like atoms of a non-metal or metalloid to those atoms.", "The remaining notes are on the crystal's structure and ground state.", "Ho is calculated as trivalent, with its 4f electrons held in the core, so their moment and levels are left out. Its PAW file is pslibrary's, regenerated with an added f projector that was set by agreement with VASP.", "r²SCAN puts Cu's and Ag's filled d levels too high, so such a compound's gap is typically 0.6 to 1.1 eV too narrow, and can close."], "values": {"mean_charges_e": {"Ho": 1.98, "Cu": 0.38, "Ge": 1.44, "S": -1.11}, "charges_of_unlike_sites_e": {"S1": -1.05, "S2": -1.04, "S3": -1.2}, "mean_basin_volumes_Å3": {"Ho": 15.2, "Cu": 12.8, "Ge": 11.7, "S": 24.5}}, "structure": {"cell": {"a": 9.761, "c": 5.861}, "sites": [["Ho", "6c", 0.1385, 0.3588, 0], ["Cu", "2a", 0, 0, 0.4235], ["Ge", "2b", "1/3", "2/3", 0.5808], ["S", "2b", "1/3", "2/3", 0.2062], ["S", "6c", 0.0971, 0.5751, 0.7412], ["S", "6c", 0.1042, 0.2598, 0.4477]], "relaxed_in": "r²SCAN", "starting_structure": "a calculated one from the Materials Project"}, "ground_state": {"method": "r²SCAN", "program": "our DFT code", "energy_above_hull_meV_per_atom": 0, "magnetic_order_without_4f_moments": "none"}, "run_times": {"this_property": ["Our DFT code, r²SCAN single point with Bader charges (24 atoms, 112 k-points): 25 s on 16 vCPUs (AMD EPYC)."]}}